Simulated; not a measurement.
{"material": "Y(0001) on V-ended VB₂(0001) (aluminium diboride structure)", "family": "metal films on ceramics with which they would react", "design": {"metal": "Y(0001)", "substrate": "VB2(0001):V"}, "interface": "Y(0001) on V-ended VB₂(0001) (aluminium diboride structure)", "metal_structure": "hcp", "model": "A clean film on a clean face, at 0 K. It is strained to a common cell with at least six of its atoms to a layer, and never to a smaller one or a multiple of that, even where the two lattices match, so it usually meets the face at many different sites. The work of adhesion is the work to part them, or twice the metal's surface energy if that is less. The contact angle follows from it by the Young–Dupré equation.", "method": "r²SCAN+rVV10 with PAW at 450 eV, in the DFT code. The learned potential PET-MAD searched for the face's reconstruction and the film's placing, and DFT relaxed the lowest that it found, with the ceramic's lower half held and the film's outer layers rigid. There is no dipole correction. Each material's crystal and surface energy, and an insulator's band edges, were calculated once beforehand, and aren't among this design's timed runs.", "check_against_measurements": {"summary": "This method failed its check. On 45 pairs that would react, changes in the work of adhesion were 1.3 J/m² from those of liquid drops, mostly read at second hand, where 0.45 was allowed and predicting none gives 0.94. Under half of the large changes had the right sign. The drops' works were divided by 0.78, for temperature. A real drop lies on the products of its reaction, while this film lies on the unreacted crystal. The angle was not scored, and the height and any barrier are unchecked.", "properties": {}}, "work_of_adhesion_J_per_m2": 2.42, "work_to_part_J_per_m2": 3.35, "work_to_part_before_sides_relax_J_per_m2": 3.44, "work_to_part_by_PET_MAD_J_per_m2": 3.09, "given_back_as_sides_relax_J_per_m2": {"film": 0.04, "ceramic": 0.05}, "contact_angle_degrees": 0, "metal_surface_energy_J_per_m2": 1.21, "ceramic_surface_energy_mean_of_both_faces_J_per_m2": 3.79, "first_layer_above_highest_ceramic_atom_angstrom": 2.56, "first_layer_to_nearest_ceramic_atom": {"Y–B": {"least_angstrom": 3.93, "mean_angstrom": 4.04, "film_atoms": 8, "film_atoms_near_the_least": 8, "near_means_within_angstrom": 0.35}, "Y–V": {"least_angstrom": 2.73, "mean_angstrom": 2.86, "film_atoms": 8, "film_atoms_near_the_least": 8, "near_means_within_angstrom": 0.35}}, "in_the_top_angstrom_of_a_cell_of_the_bare_face": "1 V", "area_angstrom2": 92.5, "film_principal_strains": [0.057, -0.0604], "angle_as_laid_between_film_shortest_in_plane_bond_and_face_shortest_repeat_degrees": 27.0, "k_mesh": [4, 2, 1], "structure_relaxed_by_PET_MAD": {"cell_angstrom": [[-5.967, 0.0, 0.0], [0.0, -15.502, 0.0], [0.0, 0.0, 29.734]], "elements": ["B", "B", "B", "B", "B", "B", "B", "B", "B", "B", "B", "B", "B", "B", "B", "B", "B", "B", "B", "B", "B", "B", "B", "B", "V", "V", "V", "V", "V", "V", "V", "V", "V", "V", "V", "V", "B", "B", "B", "B", "B", "B", "B", "B", "B", "B", "B", "B", "B", "B", "B", "B", "B", "B", "B", "B", "B", "B", "B", "B", "V", "V", "V", "V", "V", "V", "V", "V", "V", "V", "V", "V", "B", "B", "B", "B", "B", "B", "B", "B", "B", "B", "B", "B", "B", "B", "B", "B", "B", "B", "B", "B", "B", "B", "B", "B", "V", "V", "V", "V", "V", "V", "V", "V", "V", "V", "V", "V", "Y", "Y", "Y", "Y", "Y", "Y", "Y", "Y", "Y", "Y", "Y", "Y", "Y", "Y", "Y", "Y", "Y", "Y", "Y", "Y", "Y", "Y", "Y", "Y", "Y", "Y", "Y", "Y", "Y", "Y", "Y", "Y"], "positions_angstrom": [[-4.475, -11.196, 5.5], [-1.492, -11.196, 5.5], [-2.983, -8.612, 5.5], [-4.475, -6.028, 5.5], [-5.967, -8.612, 5.5], [-1.492, -6.028, 5.5], [-2.983, -3.444, 5.5], [-4.475, -0.861, 5.5], [-5.967, -3.444, 5.5], [-1.492, -0.861, 5.5], [-2.983, -13.779, 5.5], [-5.967, -13.779, 5.5], [-2.983, -12.057, 5.5], [-5.967, -12.057, 5.5], [-1.492, -9.473, 5.5], [-2.983, -6.889, 5.5], [-4.475, -9.473, 5.5], [-5.967, -6.889, 5.5], [-1.492, -4.306, 5.5], [-2.983, -1.722, 5.5], [-4.475, -4.306, 5.5], [-5.967, -1.722, 5.5], [-1.492, -14.64, 5.5], [-4.475, -14.64, 5.5], [-4.475, -12.918, 7.028], [-1.492, -12.918, 7.028], [-2.984, -10.335, 7.028], [-4.475, -7.751, 7.028], [-0.0, -10.335, 7.028], [-1.492, -7.751, 7.028], [-2.984, -5.167, 7.028], [-4.475, -2.584, 7.028], [-0.0, -5.167, 7.028], [-1.492, -2.584, 7.028], [-2.984, -15.502, 7.028], [-0.0, -15.502, 7.028], [-4.475, -11.196, 8.507], [-1.492, -11.196, 8.507], [-2.983, -8.612, 8.507], [-4.475, -6.029, 8.507], [0.0, -8.612, 8.507], [-1.492, -6.029, 8.507], [-2.983, -3.445, 8.507], [-4.475, -0.861, 8.507], [0.0, -3.445, 8.507], [-1.492, -0.861, 8.507], [-2.983, -13.78, 8.507], [0.0, -13.78, 8.507], [-2.983, -12.057, 8.507], [-0.0, -12.057, 8.507], [-1.492, -9.474, 8.507], [-2.983, -6.89, 8.507], [-4.475, -9.474, 8.507], [-0.0, -6.89, 8.507], [-1.492, -4.306, 8.507], [-2.983, -1.722, 8.507], [-4.475, -4.306, 8.507], [-0.0, -1.722, 8.507], [-1.492, -14.641, 8.507], [-4.475, -14.641, 8.507], [-4.476, -12.921, 10.004], [-1.492, -12.915, 10.006], [-2.982, -10.333, 10.001], [-4.475, -7.753, 10.005], [0.002, -10.336, 10.001], [-1.493, -7.749, 10.004], [-2.982, -5.168, 10.003], [-4.475, -2.578, 10.011], [0.004, -5.166, 10.005], [-1.492, -2.589, 10.01], [-2.979, -0.001, 10.006], [0.001, -0.0, 10.004], [-4.473, -11.201, 11.559], [-1.49, -11.186, 11.535], [-2.979, -8.612, 11.547], [-4.47, -6.033, 11.532], [-0.008, -8.616, 11.538], [-1.49, -6.029, 11.56], [-2.988, -3.447, 11.559], [-4.472, -0.851, 11.559], [0.004, -3.447, 11.555], [-1.486, -0.869, 11.559], [-2.987, -13.779, 11.536], [0.0, -13.777, 11.553], [-2.992, -12.052, 11.54], [0.004, -12.057, 11.549], [-1.49, -9.468, 11.56], [-2.983, -6.892, 11.551], [-4.473, -9.481, 11.532], [-0.004, -6.89, 11.535], [-1.489, -4.317, 11.557], [-2.979, -1.721, 11.559], [-4.469, -4.299, 11.557], [-0.004, -1.721, 11.56], [-1.486, -14.636, 11.537], [-4.473, -14.641, 11.562], [-4.475, -12.951, 12.976], [-1.524, -12.879, 12.891], [-2.969, -10.326, 12.95], [-4.507, -7.785, 12.886], [0.021, -10.34, 12.948], [-1.491, -7.724, 12.976], [-2.999, -5.185, 12.966], [-4.489, -2.521, 12.948], [0.061, -5.182, 12.944], [-1.505, -2.652, 12.948], [-2.921, 0.018, 12.947], [-0.016, 0.013, 12.97], [-7.165, -17.026, 15.536], [-10.234, -15.211, 15.47], [-7.251, -21.005, 15.468], [-10.158, -19.201, 15.529], [-7.265, -24.979, 15.474], [-10.138, -22.909, 15.604], [-7.157, -28.84, 15.598], [-10.243, -26.753, 15.481], [-7.67, -19.087, 18.5], [-10.654, -17.139, 18.494], [-7.669, -22.956, 18.45], [-10.648, -21.03, 18.554], [-7.669, -26.847, 18.537], [-10.652, -24.882, 18.542], [-7.666, -15.201, 18.557], [-10.654, -28.777, 18.459], [-6.817, -17.142, 21.392], [-9.8, -15.204, 21.392], [-6.817, -21.018, 21.392], [-9.8, -19.08, 21.392], [-6.817, -24.893, 21.392], [-9.8, -22.956, 21.392], [-6.817, -28.769, 21.392], [-9.8, -26.831, 21.392], [-7.811, -19.08, 24.234], [-10.795, -17.142, 24.234], [-7.811, -22.956, 24.234], [-10.795, -21.018, 24.234], [-7.811, -26.831, 24.234], [-10.795, -24.893, 24.234], [-7.811, -15.204, 24.234], [-10.795, -28.769, 24.234]]}, "structure_relaxed_by_DFT": {"cell_angstrom": [[-5.967, 0.0, 0.0], [0.0, -15.502, 0.0], [0.0, 0.0, 29.734]], "elements": ["B", "B", "B", "B", "B", "B", "B", "B", "B", "B", "B", "B", "B", "B", "B", "B", "B", "B", "B", "B", "B", "B", "B", "B", "V", "V", "V", "V", "V", "V", "V", "V", "V", "V", "V", "V", "B", "B", "B", "B", "B", "B", "B", "B", "B", "B", "B", "B", "B", "B", "B", "B", "B", "B", "B", "B", "B", "B", "B", "B", "V", "V", "V", "V", "V", "V", "V", "V", "V", "V", "V", "V", "B", "B", "B", "B", "B", "B", "B", "B", "B", "B", "B", "B", "B", "B", "B", "B", "B", "B", "B", "B", "B", "B", "B", "B", "V", "V", "V", "V", "V", "V", "V", "V", "V", "V", "V", "V", "Y", "Y", "Y", "Y", "Y", "Y", "Y", "Y", "Y", "Y", "Y", "Y", "Y", "Y", "Y", "Y", "Y", "Y", "Y", "Y", "Y", "Y", "Y", "Y", "Y", "Y", "Y", "Y", "Y", "Y", "Y", "Y"], "positions_angstrom": [[-4.475, -11.196, 5.5], [-1.492, -11.196, 5.5], [-2.983, -8.612, 5.5], [-4.475, -6.028, 5.5], [-5.967, -8.612, 5.5], [-1.492, -6.028, 5.5], [-2.983, -3.444, 5.5], [-4.475, -0.861, 5.5], [-5.967, -3.444, 5.5], [-1.492, -0.861, 5.5], [-2.983, -13.779, 5.5], [-5.967, -13.779, 5.5], [-2.983, -12.057, 5.5], [-5.967, -12.057, 5.5], [-1.492, -9.473, 5.5], [-2.983, -6.889, 5.5], [-4.475, -9.473, 5.5], [-5.967, -6.889, 5.5], [-1.492, -4.306, 5.5], [-2.983, -1.722, 5.5], [-4.475, -4.306, 5.5], [-5.967, -1.722, 5.5], [-1.492, -14.64, 5.5], [-4.475, -14.64, 5.5], [-4.475, -12.918, 7.028], [-1.492, -12.918, 7.028], [-2.984, -10.335, 7.028], [-4.475, -7.751, 7.028], [-0.0, -10.335, 7.028], [-1.492, -7.751, 7.028], [-2.984, -5.167, 7.028], [-4.475, -2.584, 7.028], [-0.0, -5.167, 7.028], [-1.492, -2.584, 7.028], [-2.984, -15.502, 7.028], [-0.0, -15.502, 7.028], [-4.475, -11.196, 8.507], [-1.492, -11.196, 8.507], [-2.983, -8.612, 8.507], [-4.475, -6.029, 8.507], [0.0, -8.612, 8.507], [-1.492, -6.029, 8.507], [-2.983, -3.445, 8.507], [-4.475, -0.861, 8.507], [0.0, -3.445, 8.507], [-1.492, -0.861, 8.507], [-2.983, -13.78, 8.507], [0.0, -13.78, 8.507], [-2.983, -12.057, 8.507], [0.0, -12.057, 8.507], [-1.492, -9.474, 8.507], [-2.983, -6.89, 8.507], [-4.475, -9.474, 8.507], [0.0, -6.89, 8.507], [-1.492, -4.306, 8.507], [-2.983, -1.722, 8.507], [-4.475, -4.306, 8.507], [0.0, -1.722, 8.507], [-1.492, -14.641, 8.507], [-4.475, -14.641, 8.507], [-4.474, -12.918, 10.011], [-1.488, -12.92, 10.006], [-2.981, -10.333, 10.01], [-4.471, -7.75, 10.007], [0.003, -10.337, 10.01], [-1.491, -7.752, 10.011], [-2.983, -5.168, 10.01], [-4.474, -2.587, 10.008], [0.002, -5.166, 10.007], [-1.491, -2.58, 10.008], [-2.982, -0.001, 10.008], [0.0, 0.0, 10.011], [-4.468, -11.202, 11.566], [-1.484, -11.191, 11.541], [-2.975, -8.61, 11.558], [-4.47, -6.027, 11.549], [-0.002, -8.614, 11.541], [-1.491, -6.028, 11.556], [-2.985, -3.445, 11.545], [-4.473, -0.858, 11.546], [0.002, -3.444, 11.536], [-1.486, -0.866, 11.555], [-2.984, -13.782, 11.533], [0.004, -13.781, 11.558], [-2.985, -12.057, 11.541], [0.009, -12.061, 11.555], [-1.485, -9.469, 11.567], [-2.98, -6.89, 11.559], [-4.467, -9.479, 11.542], [-0.001, -6.888, 11.533], [-1.491, -4.31, 11.541], [-2.981, -1.723, 11.538], [-4.47, -4.303, 11.553], [-0.002, -1.722, 11.548], [-1.486, -14.644, 11.549], [-4.474, -14.643, 11.556], [-4.456, -12.953, 12.951], [-1.519, -12.899, 12.88], [-2.96, -10.332, 12.937], [-4.505, -7.768, 12.883], [0.024, -10.341, 12.934], [-1.471, -7.721, 12.953], [-2.975, -5.161, 12.949], [-4.484, -2.552, 12.908], [0.016, -5.156, 12.898], [-1.503, -2.621, 12.907], [-2.963, -0.006, 12.903], [0.006, -0.006, 12.951], [-7.045, -17.11, 15.538], [-10.143, -15.223, 15.48], [-7.156, -21.007, 15.474], [-10.027, -19.128, 15.531], [-7.162, -24.955, 15.484], [-10.07, -22.958, 15.576], [-7.093, -28.801, 15.557], [-10.145, -26.778, 15.489], [-7.715, -19.09, 18.435], [-10.699, -17.14, 18.431], [-7.719, -22.958, 18.377], [-10.702, -21.03, 18.446], [-7.724, -26.844, 18.456], [-10.707, -24.89, 18.462], [-7.721, -15.2, 18.444], [-10.707, -28.776, 18.382], [-6.853, -17.144, 21.289], [-9.837, -15.206, 21.289], [-6.853, -21.02, 21.289], [-9.837, -19.082, 21.289], [-6.853, -24.895, 21.289], [-9.837, -22.957, 21.289], [-6.853, -28.771, 21.289], [-9.837, -26.833, 21.289], [-7.848, -19.082, 24.131], [-10.831, -17.144, 24.131], [-7.848, -22.957, 24.131], [-10.831, -21.02, 24.131], [-7.848, -26.833, 24.131], [-10.831, -24.895, 24.131], [-7.848, -15.206, 24.131], [-10.831, -28.771, 24.131]]}, "work_of_adhesion_is_capped": "The calculated work to part is larger than the metal's own work of cohesion, so the work of adhesion is the latter. The work to part is the interface's, and a margin of under about 0.1 J/m² doesn't settle which would break first.", "notes_on_the_results": {"warnings": ["By PET-MAD's energies of known phases, these two would react, by 0.12 eV an atom. This is their contact before any new phase has grown."]}, "run_times": ["search of a film's placings with PET-MAD (140 atoms): 71 s on 16 vCPUs (AMD EPYC).", "r²SCAN+rVV10 relaxation of a slab, 5 runs (32 to 140 atoms): 107 to 392 s each on 16 vCPUs (Intel Xeon)."]}